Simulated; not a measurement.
{"formula": "Ba4Cr2WMoO12", "space_group": "R-3m", "property": "lattice thermal conductivity", "of": {"temperature_K": 300}, "method": {"name": "harmonic phonons by finite displacements in r²SCAN+U", "program": "Our DFT code for the forces and phonopy 4.13 for the interpolation, with our own scripts for the force constants and sums", "known_error": "In our tests of r²SCAN, 11 of 136 crystals with a measured structure had an imaginary mode, and in 7 crystals whose lowest mode was at 20i to 73i cm⁻¹, VASP's lay within 9 cm⁻¹ of it."}, "notes": ["Wavevectors q are in the reciprocal axes of the conventional cell.", "The values leave out spin–orbit coupling.", "The remaining notes are on the crystal's structure and ground state.", "The gap in r²SCAN+U may be too narrow, but a U on Mo or W can also open a gap in a crystal that is really a metal.", "r²SCAN+U can choose the wrong magnetic order, or give one to a crystal that really has none."], "caution": "Some of these results are doubtful; see the notes after them.", "values": {"conductivity_W_per_m_K": null}, "structure": {"cell": {"a": 5.67, "c": 28.014}, "sites": [["Ba", "6c", 0, 0, 0.1271], ["Ba", "6c", 0, 0, 0.3769], ["Cr", "6c", 0, 0, 0.249], ["W", "3a", 0, 0, 0], ["Mo", "3b", 0, 0, 0.5], ["O", "18h", 0.1612, 0.8388, 0.9604], ["O", "18h", 0.1658, 0.8342, 0.2103]], "relaxed_in": "r²SCAN+U (U = 1 eV on Cr, 3 eV on W and 2.7 eV on Mo)", "starting_structure": "a calculated one from the Materials Project"}, "ground_state": {"method": "r²SCAN+U", "program": "our DFT code", "energy_above_hull_meV_per_atom": 23, "magnetic_order": "antiferromagnetic"}, "notes_on_the_results": {"notes": ["No conductivity was calculated, since the Boltzmann equation needs every phonon to be real.", "There are imaginary modes at 4 of the 4 wavevectors that were calculated. The lowest calculated mode is 1780i cm⁻¹ at q = (1/2, 0, 1/2). It has 98% of its kinetic energy on O. O moves furthest. So the crystal, as calculated, would distort at 0 K. But the noise in the force constants is put at 7.73 eV/Å², far above the usual. With a Hubbard U that can mean that the slightest shifts rearrange the electrons, so that the forces aren't proportional to them. The size of that frequency then means little.", "With a Hubbard U, so large an imaginary mode, beside unusually noisy force constants, probably means that the electrons' calculated state is itself unstable, or nearly so, to an order of charges or orbitals that its cell or symmetry leaves out. It then doesn't show that the real crystal distorts. So none of its frequencies counts as a value."]}, "run_times": {"this_property": ["Our DFT code, r²SCAN+U single point, 65 runs (spin-polarised): from 44 s (40 atoms, 128 k-points) to 78 min (80 atoms, 64 k-points) on 16 vCPUs (AMD EPYC), summing to 19 h.", "Our DFT code, PBEsol+U single point, 2 runs (40 atoms, 16 k-points, spin-polarised): 28 to 29 s each on 4 vCPUs (AMD EPYC).", "Our DFT code, PBEsol+U single point, 2 runs (40 atoms, spin-polarised): 20 s (100 k-points) and 28 s (128 k-points) on 16 vCPUs (AMD EPYC).", "Our DFT code, PBEsol+U search for the lowest filling of the orbitals (40 atoms, 16 k-points, spin-polarised, light settings): 67 s on 16 vCPUs (AMD EPYC).", "Our DFT code, PBEsol+U relaxation (40 atoms, 49 k-points, spin-polarised, 7 steps): 30 s on 16 vCPUs (AMD EPYC).", "Our DFT code, PBEsol+U single point with band energies, 2 runs (40 atoms, 100 k-points, spin-polarised): 17 s (bands at 21 k-points) and 34 s (bands at 41 k-points) on 16 vCPUs (AMD EPYC).", "Our DFT code, PBEsol+U DFPT permittivity and Born charges with their ground state (40 atoms, 64 k-points, further k-points of its own for the field's response, spin-polarised): 3.3 min on 16 vCPUs (AMD EPYC).", "phonopy, phonon spectrum and thermal properties from given force constants (20 atoms): 14 s on 4 vCPUs (Intel Xeon).", "phonopy, phonon density of states from given force constants (20 atoms): 7 s on 4 vCPUs (Intel Xeon).", "Together these used 306 vCPU-hours."]}}